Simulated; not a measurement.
{"formula": "CaAuAl", "space_group": "Pnma", "property": "Bader charges", "method": {"name": "r²SCAN, with Bader's analysis of the density", "program": "our DFT code", "known_error": "In our tests on over 100 crystals, our DFT code's and VASP's mean charges of an element differed by 0.01 e in the median, and by about 0.3 e at most, in perchlorates, where our DFT code's match a calculation with all the electrons."}, "notes": ["A Bader charge is not an oxidation state: in a salt it's usually smaller, and in an alloy it also counts how the atoms share the space.", "Our own script averages the atoms' charges, and gives any maximum of the density on a bond between two like atoms of a non-metal or metalloid to those atoms.", "Electrons between the atoms, as in an electride, count as an atom's unless the density has a maximum there.", "The values leave out spin–orbit coupling."], "values": {"mean_charges_e": {"Ca": 1.38, "Au": -2.56, "Al": 1.18}, "mean_basin_volumes_Å3": {"Ca": 13.9, "Au": 36.9, "Al": 13.0}}, "structure": {"cell": {"a": 7.288, "b": 4.511, "c": 7.755}, "sites": [["Ca", "4c", 0.0162, 0.25, 0.1808], ["Au", "4c", 0.291, 0.25, 0.884], ["Al", "4c", 0.1513, 0.25, 0.5663]], "relaxed_in": "r²SCAN", "starting_structure": "a calculated one from the Materials Project"}, "ground_state": {"method": "r²SCAN", "program": "our DFT code", "energy_above_hull_meV_per_atom": 0, "magnetic_order": "none"}, "run_times": {"this_property": ["Our DFT code, r²SCAN single point with Bader charges (12 atoms, 350 k-points): 7 s on 16 vCPUs (AMD EPYC)."]}}